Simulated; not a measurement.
{"series": "MoCl5* + B* → MoCl4* + BCl*, on the clean faces of conductors", "what_changes": "the face", "about": "These values are gathered from the members' own records, and the series may have further members that aren't given here. A pair of members is compared in the methods that have both. The methods disagree on it if two put it in opposite orders, each by more than any stated margin, and it's otherwise too close to tell if one is within that margin. Signs are counted likewise. A percentage is null where the mean size is within the margin. Agreement between methods doesn't show that they're right.", "quantities": [{"quantity": "the reaction's energy, in eV", "methods_and_checks": ["Plane-wave PAW DFT. rev-vdW-DF2 made the structures and vibrations, from starts that learned potentials proposed, and r²SCAN+rVV10, optB88-vdW and RPBE are single points on those structures. optB88-vdW is close kin to rev-vdW-DF2, so their agreement shows little, and RPBE has no dispersion, so it binds large fragments too weakly. A star marks what is adsorbed. Each fragment is alone in its cell on a clean face, where a film that grows is crowded and rough. Energies are electronic, with no zero-point energy unless they say so. Against 9 binding energies of H, O and small molecules on Ru, Rh and Ir, derived from measurements, the mean absolute error was 0.33 eV (29% of the mean size) in rev-vdW-DF2, 0.49 (43%) in r²SCAN+rVV10, 0.33 (29%) in optB88-vdW and 0.29 (25%) in RPBE. In rev-vdW-DF2, all of them were too strong. RPBE's error is mostly that of NH₃ and two alkanes, which it binds too weakly or not at all. In rev-vdW-DF2, 7 differences between them of over 0.2 eV (0.61 on average) were 25% off, and 100% had the right sign. So rev-vdW-DF2 missed our pass mark (0.2 eV and 25%, with differences under 50% off and 85% right in sign). Trends between faces are barely tested. No measured case had a halogen, a precursor or a large ligand, or was on Mo or a compound. In all 26 whole reactions that were checked against tabulated enthalpies (of metal halides, carbonyls and RuO₄), all four methods put the way from the gaseous precursor to the film too far uphill, by a mean 1.6 to 1.9 eV a molecule (47% to 57% of the mean size). Their spread doesn't show this error, and how it's shared among the steps is unknown."], "members": [{"member": "Mo(110)", "rev-vdW-DF2": -0.64, "r²SCAN+rVV10": -0.46, "optB88-vdW": -0.73, "RPBE": -0.9}, {"member": "Mo(111)", "rev-vdW-DF2": 0.13, "r²SCAN+rVV10": 0.24, "optB88-vdW": 0.03, "RPBE": 0.03}, {"member": "Mo(321)", "rev-vdW-DF2": -0.39, "r²SCAN+rVV10": -0.39, "optB88-vdW": -0.44, "RPBE": -0.48}], "agreement": {"margin": 0.05, "all methods but RPBE": {"on_each_member's_sign": {"agree": 2, "disagree": 0, "too_close_to_tell": 1}, "on_each_pair's_order": {"agree": 3, "disagree": 0}}, "all methods": {"on_each_member's_sign": {"agree": 2, "disagree": 0, "too_close_to_tell": 1}, "on_each_pair's_order": {"agree": 3, "disagree": 0}}, "r²SCAN+rVV10 against rev-vdW-DF2": {"on_each_member's_sign": {"agree": 3, "disagree": 0}, "on_each_pair's_order": {"agree": 3, "disagree": 0}, "mean_difference": 0.0967, "mean_absolute_difference_as_percent_of_the_mean_size": 25.0, "mean_absolute_difference_in_changes_between_members_as_percent_of_their_mean_size": 23.4}, "optB88-vdW against rev-vdW-DF2": {"on_each_member's_sign": {"agree": 2, "disagree": 0, "too_close_to_tell": 1}, "on_each_pair's_order": {"agree": 3, "disagree": 0}, "mean_difference": -0.08, "mean_absolute_difference_as_percent_of_the_mean_size": 20.7, "mean_absolute_difference_in_changes_between_members_as_percent_of_their_mean_size": 6.5}, "RPBE against rev-vdW-DF2": {"on_each_member's_sign": {"agree": 2, "disagree": 0, "too_close_to_tell": 1}, "on_each_pair's_order": {"agree": 3, "disagree": 0}, "mean_difference": -0.15, "mean_absolute_difference_as_percent_of_the_mean_size": 38.8, "mean_absolute_difference_in_changes_between_members_as_percent_of_their_mean_size": 22.1}}}, {"quantity": "the barrier, as the rise from the reactants to the highest of them, the top and the products, in eV", "methods_and_checks": ["Plane-wave PAW DFT. rev-vdW-DF2 made the structures and vibrations, from starts that learned potentials proposed, and r²SCAN+rVV10, optB88-vdW and RPBE are single points on those structures. optB88-vdW is close kin to rev-vdW-DF2, so their agreement shows little, and RPBE has no dispersion, so it binds large fragments too weakly. A star marks what is adsorbed. Each fragment is alone in its cell on a clean face, where a film that grows is crowded and rough. Energies are electronic, with no zero-point energy unless they say so. Against 15 barriers of small molecules on Ru, Rh, Ir and NiAl, derived from measurements (three are those of functionals that match molecular beams, one of them RPBE), the mean absolute error was 0.41 eV (46% of the mean size) in rev-vdW-DF2, 0.50 (55%) in r²SCAN+rVV10, 0.35 (39%) in optB88-vdW and 0.16 (18%) in RPBE. On average rev-vdW-DF2 put the 7 from the gas 0.56 eV (77%) too low, the 5 splittings on the surface 0.29 eV (31%) too low and the 3 recombinations 0.28 eV (22%) too high. In rev-vdW-DF2, 29 differences between them of over 0.2 eV (0.87 on average) were 58% off, and 86% had the right sign. So rev-vdW-DF2 missed our pass mark (0.2 eV and 25%, with differences under 50% off and 85% right in sign). RPBE met it. Trends between faces are barely tested. No measured case had a halogen, a precursor or a large ligand, or was on Mo or a silicide. In all 26 whole reactions that were checked against tabulated enthalpies (of metal halides, carbonyls and RuO₄), all four methods put the way from the gaseous precursor to the film too far uphill, by a mean 1.6 to 1.9 eV a molecule (47% to 57% of the mean size). Their spread doesn't show this error, and how it's shared among the steps is unknown."], "members": [{"member": "Mo(110)", "note": "On the lowest proposed path DFT couldn't converge this step's saddle, so the barrier is only an estimate, which may be too high or too low. ", "r²SCAN+rVV10": 0.86, "optB88-vdW": 0.68, "RPBE": 0.73}, {"member": "Mo(321)", "note": "Further bonds part past its top. ", "rev-vdW-DF2": 1.21, "r²SCAN+rVV10": 1.35, "optB88-vdW": 1.17, "RPBE": 1.02}]}]}